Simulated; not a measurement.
{"formula": "CaScIn", "space_group": "P6_3/mmc", "property": "plasma frequency and Fermi velocity", "method": {"name": "r²SCAN", "program": "The DFT code and BoltzTraP2 26.3.1", "known_error": "In our tests on 28 metals, its plasma frequencies missed the measured ones by 13% in the median and were mostly too high, most of all in the magnets Fe and FeSn, at 1.7 and 2.6 times the measured."}, "notes": ["BoltzTraP2 interpolated the bands from 296 irreducible k-points. The sums over the Fermi surface are at 300 K, without spin–orbit coupling. The plasma frequency is Drude's, unscreened. All electrons are taken to have one mean free path λ, which isn't calculated. Correlations that make electrons heavier are left out."], "values": {"plasma_frequency_eV": 1.68, "rms_fermi_velocity_1e5_m_per_s": 4.31, "resistivity_times_mean_free_path_1e-16_ohm_m2": 76.4, "lowest_plasma_frequency_eV": 1.67, "highest_plasma_frequency_eV": 1.7, "resistivity_times_mean_free_path_along_best_axis_1e-16_ohm_m2": 72.8, "resistivity_times_mean_free_path_along_worst_axis_1e-16_ohm_m2": 78.3}, "structure": {"cell": {"a": 5.185, "c": 6.848}, "sites": [["Ca", "2a", 0, 0, 0], ["Sc", "2c", "1/3", "2/3", 0.25], ["In", "2d", "1/3", "2/3", 0.75]], "relaxed_in": "r²SCAN", "starting_structure": "a calculated one from the Alexandria database"}, "ground_state": {"method": "r²SCAN", "program": "dft", "energy_above_hull_meV_per_atom": 55, "magnetic_order": "none"}, "notes_on_the_results": {"notes": ["The plasma frequency is 1.67 eV in the ab plane and 1.70 along c, with a root mean square of 1.68. On their own k-mesh, these sums have 0.15 states per eV and atom at the Fermi level.", "The resistivity times λ is 78.3 × 10⁻¹⁶ Ω m² in the ab plane and 72.8 along c, with a harmonic mean of 76.4."]}, "run_times": {"this_property": ["r²SCAN single point with band energies, 2 runs (6 atoms, 384 k-points): 10 s (bands at 48 k-points) and 10 s (bands at 126 k-points) on 4 vCPUs (AMD EPYC).", "r²SCAN single point with band energies, 3 runs (6 atoms, 384 k-points): from 7 s (bands at 296 k-points) to 10 s (bands at 320 k-points) on 16 vCPUs (AMD EPYC), summing to 26 s.", "BoltzTraP2, band interpolation and Boltzmann transport, 3 runs (6 atoms, 4 bands): from 3 s (126 irreducible k-points) to 4 s (296 irreducible k-points) on 4 vCPUs (AMD EPYC), summing to 11 s.", "Together these used 9.0 vCPU-minutes."]}}